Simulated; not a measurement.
{"formula": "FrBe4As3", "space_group": "P4/mmm", "property": "electric field gradients and quadrupole couplings", "method": {"name": "r²SCAN", "program": "dft", "known_error": "In our tests on 74 crystals, 83 quadrupole couplings of various elements lay typically 10% from the measured ones, and within 25% four times in five, though small ones can be far off."}, "notes": ["The gradients are for atoms at rest. Vzz is the tensor's principal value of largest size. A coupling is the size of eQVzz/h, for the isotope's tabulated quadrupole moment Q (Stone, IAEA, INDC(NDS)-0833, 2021). A site's number counts its element's sites in the structure's order.", "We haven't compared a gradient at Fr with measurement, so the known error doesn't cover it.", "The values leave out spin–orbit coupling.", "The remaining notes are on the crystal's structure and ground state.", "Nearly all the compounds of Fr from which the hull is built are copies of like elements' compounds, so a missing competing phase is likelier than usual.", "With spin–orbit coupling a gap in r²SCAN is usually too narrow, so it needn't be nearer the real one than the gap without."], "structure": {"cell": {"a": 3.822, "c": 10.551}, "sites": [["Fr", "1a", 0, 0, 0], ["Be", "4i", 0, 0.5, 0.3614], ["As", "1b", 0, 0, 0.5], ["As", "2h", 0.5, 0.5, 0.2473]], "relaxed_in": "r²SCAN", "starting_structure": "a guess, made by putting other elements into another crystal's structure, with its cell estimated from like compounds, by learned potentials and a fit to DFT's volumes"}, "values": {"sites": {"Fr": {"Vzz_1e21_V_per_m2": -23.2, "asymmetry": 0.0}, "Be": {"Vzz_1e21_V_per_m2": -0.43, "asymmetry": 0.55, "isotope": "9Be", "quadrupole_coupling_size_MHz": 0.549, "highest_NQR_line_MHz": 0.288}, "As1": {"Vzz_1e21_V_per_m2": -0.21, "asymmetry": 0.0, "Vzz_axis": "along c", "isotope": "75As", "quadrupole_coupling_size_MHz": 1.6, "highest_NQR_line_MHz": 0.801}, "As2": {"Vzz_1e21_V_per_m2": -2.44, "asymmetry": 0.0, "Vzz_axis": "along c", "isotope": "75As", "quadrupole_coupling_size_MHz": 18.3, "highest_NQR_line_MHz": 9.17}}}, "ground_state": {"method": "r²SCAN", "program": "dft", "energy_above_hull_meV_per_atom": 0, "magnetic_order": "none"}, "notes_on_the_results": {"notes": ["By Löwdin's projections, As1's p orbital along the axis of Vzz holds 1.19 electrons, and the two across it 1.21 each on average; As2's p orbital along the axis of Vzz holds 1.46 electrons, and the two across it 1.21 each on average. These counts move charge from anions to cations, so they compare only between sites with like neighbours, and to about 0.03 electron. In our tests such counts followed large changes of a gradient, but not always those of about 10%.", "The remaining notes are on the crystal's structure and ground state.", "At its size, the gap in r²SCAN is typically 20 to 40% too narrow, by our tests, and can be under half the real one."]}, "run_times": {"this_property": ["r²SCAN single point with electric field gradients (8 atoms, 256 k-points): 8 s on 4 vCPUs (AMD EPYC).", "r²SCAN single point (8 atoms, 256 k-points): 14 s on 4 vCPUs (Intel Xeon).", "Together these used 88 vCPU-seconds."]}}